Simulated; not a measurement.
{"material": "amorphous Al₀.₇B₀.₃O₀.₉₁N₀.₃₉ on GaN", "family": "amorphous insulators on GaN and silicon carbide", "design": {"channel": "GaN", "host": "Al", "guest": "B", "share": 0.3, "nitrogen": 0.3}, "what": "one periodic stack of amorphous Al₀.₇B₀.₃O₀.₉₁N₀.₃₉ and GaN(0001), with two interfaces", "formula": "Al42Ga120B18H18N146O60", "method": "Quenched from the melt with the learned potential PET-MAD, and partly relaxed in r²SCAN with the channel's inner planes held. The barriers use this stack's line-up, HSE06 edges for the channel, and dielectric-dependent PBE0 edges for the vibrating glass. The channel is two mirrored halves, whose backs are capped with hydrogen and face each other across a gap.", "check_against_measurements": {"summary": "Barriers for holes were compared with 18 photoemission values from three groups, mostly of simple oxides on GaN. A change of insulator within one group's values was 0.63 eV off, against 1.03 eV for predicting no change, but among the metal oxides alone it was hardly better than predicting no change. Barriers for electrons failed the same check (1.6 eV off, no better than no change), and oxynitrides, the interface's own dipole and the other properties are unchecked.", "properties": {"barrier for holes": {"bar": "missed, with an error in a change of 0.63 eV, where 0.5 was allowed and predicting no change gives 1.03", "least_change_taken_as_resolved": "0.65 eV"}}, "failed": {"barrier for electrons": "an error in a change of 1.63 eV, against a bar of 0.50 and 1.60 for predicting no change"}}, "known_limit": "Against 12 measured cases on GaN and SiC, ten of this method's conduction edges were within about 0.8 eV, as often high as low. MgO's was about 3 eV too low, and that of an oxide of Al and Ti 1.5 eV too high. So a change in the barrier for electrons between insulators was no better than predicting none.", "caveats": ["By our own rule, a cell is partly crystallised if its cations' strongest Bragg peak is over half a perfect crystal's. Glassy ones have 0.15 to 0.4 of it, and some lie between.", "The hybrid's gaps of these glasses can miss those of real films by about 2 eV either way. Silica's is 9.9 eV against a measured 8.9 (Afanas'ev and Stesmans, 2000), and MgO's barriers on GaN are 2.3 eV for holes and 0.1 for electrons, against a measured 1.2 and 2.8 (Supardan and colleagues, 2019)."], "against_photoemission": "This very pair wasn't compared. In the check's Al₂O₃ on GaN, the insulator's conduction edge over the channel's valence edge is 0.13 eV above the median of 3 series of measurements (whose values span 0.8 eV), and the barrier for holes is within 0.1 eV of the median of 2 series of measurements (whose values span 0.8 eV). Nitrogen moves the valence edge, and this design may miss by another amount.", "quench_ps": 13.8, "partly_crystallised": false, "strongest_bragg_peak_of_the_cations": 0.127, "barriers_ev": {"electrons": 2.625, "holes": 0.652}, "r2scan_gap_at_one_k_point_ev": 0.856, "largest_force_left_ev_angstrom": 0.098, "structure_from_learned_potential": {"lattice_angstrom": [[9.567, 5.524, 0.0], [-9.567, 5.524, 0.0], [0.0, 0.0, 45.828]], "sites_fractional": [["Ga", 0.0088, 0.5045, 0.6154], ["Ga", 0.1699, 0.8367, 0.6105], ["Ga", 0.0012, 0.9972, 0.6141], ["Ga", 0.1639, 0.3341, 0.6149], ["Ga", 0.339, 0.6705, 0.6096], ["Ga", 0.3417, 0.1831, 0.6144], ["Ga", 0.514, 0.5076, 0.6119], ["Ga", 0.6657, 0.8434, 0.6141], ["Ga", 0.502, 0.0088, 0.6085], ["Ga", 0.671, 0.3311, 0.6137], ["Ga", 0.8339, 0.6686, 0.6052], ["Ga", 0.8358, 0.1795, 0.6158], ["N", 0.1684, 0.6691, 0.5981], ["N", 0.3298, 0.0098, 0.5984], ["N", 0.1674, 0.1661, 0.6002], ["N", 0.3401, 0.5003, 0.5997], ["N", 0.5027, 0.8383, 0.5962], ["N", 0.509, 0.3396, 0.5981], ["N", 0.6723, 0.6792, 0.5974], ["N", 0.8389, 0.0088, 0.6015], ["N", 0.6738, 0.1724, 0.5967], ["N", 0.8402, 0.5033, 0.5999], ["N", 0.0022, 0.835, 0.597], ["N", 0.0018, 0.3395, 0.5988], ["Ga", 0.1659, 0.6659, 0.5554], ["Ga", 0.3328, 0.0021, 0.5555], ["Ga", 0.1671, 0.1666, 0.5568], ["Ga", 0.3336, 0.4989, 0.5562], ["Ga", 0.5008, 0.8339, 0.5547], ["Ga", 0.5011, 0.3334, 0.5557], ["Ga", 0.6656, 0.6685, 0.5546], ["Ga", 0.8341, 0.002, 0.5572], ["Ga", 0.6689, 0.1679, 0.5551], ["Ga", 0.8345, 0.4981, 0.5557], ["Ga", 0.0016, 0.8354, 0.5544], ["Ga", 0.9998, 0.3336, 0.5564], ["N", 0.0, 0.5, 0.5416], ["N", 0.1667, 0.8333, 0.5416], ["N", 0.0, 0.0, 0.5416], ["N", 0.1667, 0.3333, 0.5416], ["N", 0.3333, 0.6667, 0.5416], ["N", 0.3333, 0.1667, 0.5416], ["N", 0.5, 0.5, 0.5416], ["N", 0.6667, 0.8333, 0.5416], ["N", 0.5, 0.0, 0.5416], ["N", 0.6667, 0.3333, 0.5416], ["N", 0.8333, 0.6667, 0.5416], ["N", 0.8333, 0.1667, 0.5416], ["Ga", 0.0, 0.5, 0.4989], ["Ga", 0.1667, 0.8333, 0.4989], ["Ga", 0.0, 0.0, 0.4989], ["Ga", 0.1667, 0.3333, 0.4989], ["Ga", 0.3333, 0.6667, 0.4989], ["Ga", 0.3333, 0.1667, 0.4989], ["Ga", 0.5, 0.5, 0.4989], ["Ga", 0.6667, 0.8333, 0.4989], ["Ga", 0.5, 0.0, 0.4989], ["Ga", 0.6667, 0.3333, 0.4989], ["Ga", 0.8333, 0.6667, 0.4989], ["Ga", 0.8333, 0.1667, 0.4989], ["N", 0.1667, 0.6667, 0.4849], ["N", 0.3333, 1.0, 0.4849], ["N", 0.1667, 0.1667, 0.4849], ["N", 0.3333, 0.5, 0.4849], ["N", 0.5, 0.8333, 0.4849], ["N", 0.5, 0.3333, 0.4849], ["N", 0.6667, 0.6667, 0.4849], ["N", 0.8333, 1.0, 0.4849], ["N", 0.6667, 0.1667, 0.4849], ["N", 0.8333, 0.5, 0.4849], ["N", 0.0, 0.8333, 0.4849], ["N", 1.0, 0.3333, 0.4849], ["Ga", 0.1667, 0.6667, 0.4422], ["Ga", 0.3333, 1.0, 0.4422], ["Ga", 0.1667, 0.1667, 0.4422], ["Ga", 0.3333, 0.5, 0.4422], ["Ga", 0.5, 0.8333, 0.4422], ["Ga", 0.5, 0.3333, 0.4422], ["Ga", 0.6667, 0.6667, 0.4422], ["Ga", 0.8333, 1.0, 0.4422], ["Ga", 0.6667, 0.1667, 0.4422], ["Ga", 0.8333, 0.5, 0.4422], ["Ga", 0.0, 0.8333, 0.4422], ["Ga", 1.0, 0.3333, 0.4422], ["N", 0.0, 0.5, 0.4283], ["N", 0.1667, 0.8333, 0.4283], ["N", 0.0, 0.0, 0.4283], ["N", 0.1667, 0.3333, 0.4283], ["N", 0.3333, 0.6667, 0.4283], ["N", 0.3333, 0.1667, 0.4283], ["N", 0.5, 0.5, 0.4283], ["N", 0.6667, 0.8333, 0.4283], ["N", 0.5, 0.0, 0.4283], ["N", 0.6667, 0.3333, 0.4283], ["N", 0.8333, 0.6667, 0.4283], ["N", 0.8333, 0.1667, 0.4283], ["Ga", 0.0, 0.5, 0.3855], ["Ga", 0.1667, 0.8333, 0.3855], ["Ga", 0.0, 0.0, 0.3855], ["Ga", 0.1667, 0.3333, 0.3855], ["Ga", 0.3333, 0.6667, 0.3855], ["Ga", 0.3333, 0.1667, 0.3855], ["Ga", 0.5, 0.5, 0.3855], ["Ga", 0.6667, 0.8333, 0.3855], ["Ga", 0.5, 0.0, 0.3855], ["Ga", 0.6667, 0.3333, 0.3855], ["Ga", 0.8333, 0.6667, 0.3855], ["Ga", 0.8333, 0.1667, 0.3855], ["N", 0.1667, 0.6667, 0.3716], ["N", 0.3333, 1.0, 0.3716], ["N", 0.1667, 0.1667, 0.3716], ["N", 0.3333, 0.5, 0.3716], ["N", 0.5, 0.8333, 0.3716], ["N", 0.5, 0.3333, 0.3716], ["N", 0.6667, 0.6667, 0.3716], ["N", 0.8333, 1.0, 0.3716], ["N", 0.6667, 0.1667, 0.3716], ["N", 0.8333, 0.5, 0.3716], ["N", 0.0, 0.8333, 0.3716], ["N", 1.0, 0.3333, 0.3716], ["H", 0.3333, 1.0, 0.3493], ["H", 0.1667, 0.1667, 0.3493], ["H", 0.3333, 0.5, 0.3493], ["H", 0.5, 0.8333, 0.3493], ["H", 0.6667, 0.6667, 0.3493], ["H", 0.6667, 0.1667, 0.3493], ["H", 0.8333, 0.5, 0.3493], ["H", 0.0, 0.8333, 0.3493], ["H", 1.0, 0.3333, 0.3493], ["Ga", 0.0041, 0.495, 0.0024], ["Ga", 0.1727, 0.8275, 0.9986], ["Ga", 0.9984, 0.9946, 0.999], ["Ga", 0.172, 0.3339, 0.0016], ["Ga", 0.3377, 0.6677, 0.0001], ["Ga", 0.3295, 0.1609, 0.0026], ["Ga", 0.5033, 0.4975, 0.0023], ["Ga", 0.6688, 0.8308, 0.9997], ["Ga", 0.5009, 0.999, 0.001], ["Ga", 0.6682, 0.3286, 0.0013], ["Ga", 0.8364, 0.6634, 0.9991], ["Ga", 0.8342, 0.162, 0.9989], ["N", 0.1689, 0.6602, 0.0147], ["N", 0.3349, 0.9981, 0.0153], ["N", 0.1631, 0.1632, 0.0144], ["N", 0.3374, 0.4997, 0.0146], ["N", 0.5018, 0.8331, 0.0137], ["N", 0.5004, 0.3287, 0.0142], ["N", 0.6716, 0.6643, 0.0145], ["N", 0.8341, 0.9972, 0.0134], ["N", 0.6707, 0.1646, 0.0141], ["N", 0.8362, 0.4967, 0.0134], ["N", 0.0029, 0.8293, 0.0124], ["N", 0.0005, 0.3268, 0.0152], ["Ga", 0.1674, 0.6665, 0.057], ["Ga", 0.3334, 0.9992, 0.0571], ["Ga", 0.1655, 0.1659, 0.057], ["Ga", 0.3335, 0.5002, 0.0572], ["Ga", 0.5002, 0.8333, 0.0566], ["Ga", 0.5, 0.3326, 0.0572], ["Ga", 0.6681, 0.6671, 0.0568], ["Ga", 0.8336, 1.0, 0.0562], ["Ga", 0.6677, 0.1662, 0.0568], ["Ga", 0.834, 0.5002, 0.0567], ["Ga", 0.0008, 0.8329, 0.0558], ["Ga", 0.9996, 0.3319, 0.0572], ["N", 0.0, 0.5, 0.0706], ["N", 0.1667, 0.8333, 0.0706], ["N", 0.0, 0.0, 0.0706], ["N", 0.1667, 0.3333, 0.0706], ["N", 0.3333, 0.6667, 0.0706], ["N", 0.3333, 0.1667, 0.0706], ["N", 0.5, 0.5, 0.0706], ["N", 0.6667, 0.8333, 0.0706], ["N", 0.5, 0.0, 0.0706], ["N", 0.6667, 0.3333, 0.0706], ["N", 0.8333, 0.6667, 0.0706], ["N", 0.8333, 0.1667, 0.0706], ["Ga", 0.0, 0.5, 0.1133], ["Ga", 0.1667, 0.8333, 0.1133], ["Ga", 0.0, 0.0, 0.1133], ["Ga", 0.1667, 0.3333, 0.1133], ["Ga", 0.3333, 0.6667, 0.1133], ["Ga", 0.3333, 0.1667, 0.1133], ["Ga", 0.5, 0.5, 0.1133], ["Ga", 0.6667, 0.8333, 0.1133], ["Ga", 0.5, 0.0, 0.1133], ["Ga", 0.6667, 0.3333, 0.1133], ["Ga", 0.8333, 0.6667, 0.1133], ["Ga", 0.8333, 0.1667, 0.1133], ["N", 0.1667, 0.6667, 0.1273], ["N", 0.3333, 1.0, 0.1273], ["N", 0.1667, 0.1667, 0.1273], ["N", 0.3333, 0.5, 0.1273], ["N", 0.5, 0.8333, 0.1273], ["N", 0.5, 0.3333, 0.1273], ["N", 0.6667, 0.6667, 0.1273], ["N", 0.8333, 1.0, 0.1273], ["N", 0.6667, 0.1667, 0.1273], ["N", 0.8333, 0.5, 0.1273], ["N", 0.0, 0.8333, 0.1273], ["N", 1.0, 0.3333, 0.1273], ["Ga", 0.1667, 0.6667, 0.17], ["Ga", 0.3333, 1.0, 0.17], ["Ga", 0.1667, 0.1667, 0.17], ["Ga", 0.3333, 0.5, 0.17], ["Ga", 0.5, 0.8333, 0.17], ["Ga", 0.5, 0.3333, 0.17], ["Ga", 0.6667, 0.6667, 0.17], ["Ga", 0.8333, 1.0, 0.17], ["Ga", 0.6667, 0.1667, 0.17], ["Ga", 0.8333, 0.5, 0.17], ["Ga", 0.0, 0.8333, 0.17], ["Ga", 1.0, 0.3333, 0.17], ["N", 0.0, 0.5, 0.184], ["N", 0.1667, 0.8333, 0.184], ["N", 0.0, 0.0, 0.184], ["N", 0.1667, 0.3333, 0.184], ["N", 0.3333, 0.6667, 0.184], ["N", 0.3333, 0.1667, 0.184], ["N", 0.5, 0.5, 0.184], ["N", 0.6667, 0.8333, 0.184], ["N", 0.5, 0.0, 0.184], ["N", 0.6667, 0.3333, 0.184], ["N", 0.8333, 0.6667, 0.184], ["N", 0.8333, 0.1667, 0.184], ["Ga", 0.0, 0.5, 0.2267], ["Ga", 0.1667, 0.8333, 0.2267], ["Ga", 0.0, 0.0, 0.2267], ["Ga", 0.1667, 0.3333, 0.2267], ["Ga", 0.3333, 0.6667, 0.2267], ["Ga", 0.3333, 0.1667, 0.2267], ["Ga", 0.5, 0.5, 0.2267], ["Ga", 0.6667, 0.8333, 0.2267], ["Ga", 0.5, 0.0, 0.2267], ["Ga", 0.6667, 0.3333, 0.2267], ["Ga", 0.8333, 0.6667, 0.2267], ["Ga", 0.8333, 0.1667, 0.2267], ["N", 0.1667, 0.6667, 0.2407], ["N", 0.3333, 1.0, 0.2407], ["N", 0.1667, 0.1667, 0.2407], ["N", 0.3333, 0.5, 0.2407], ["N", 0.5, 0.8333, 0.2407], ["N", 0.5, 0.3333, 0.2407], ["N", 0.6667, 0.6667, 0.2407], ["N", 0.8333, 1.0, 0.2407], ["N", 0.6667, 0.1667, 0.2407], ["N", 0.8333, 0.5, 0.2407], ["N", 0.0, 0.8333, 0.2407], ["N", 1.0, 0.3333, 0.2407], ["H", 0.3333, 1.0, 0.2629], ["H", 0.1667, 0.1667, 0.2629], ["H", 0.3333, 0.5, 0.2629], ["H", 0.5, 0.8333, 0.2629], ["H", 0.6667, 0.6667, 0.2629], ["H", 0.6667, 0.1667, 0.2629], ["H", 0.8333, 0.5, 0.2629], ["H", 0.0, 0.8333, 0.2629], ["H", 1.0, 0.3333, 0.2629], ["O", 0.6011, 0.542, 0.6503], ["Al", 0.0898, 0.6822, 0.7673], ["Al", 0.4239, 0.2563, 0.7962], ["O", 0.0336, 0.1042, 0.8583], ["Al", 0.536, 0.2438, 0.7343], ["O", 0.9963, 0.5412, 0.7431], ["N", 0.173, 0.5965, 0.908], ["O", 0.0448, 0.5016, 0.828], ["O", 0.8267, 0.3411, 0.7962], ["O", 0.7273, 0.5344, 0.9106], ["O", 0.0208, 0.8293, 0.6951], ["N", 0.7838, 0.5381, 0.836], ["N", 0.8206, 0.2025, 0.8472], ["B", 0.5183, 0.9706, 0.7185], ["Al", 0.6766, 0.4953, 0.8714], ["N", 0.8294, 0.2111, 0.6583], ["B", 0.9312, 0.9902, 0.8452], ["O", 0.8151, 0.3519, 0.6974], ["Al", 0.5539, 0.3738, 0.6691], ["B", 0.0139, 0.5482, 0.9038], ["B", 0.0492, 0.8481, 0.6665], ["O", 0.6353, 0.306, 0.8739], ["Al", 0.259, 0.8394, 0.8409], ["O", 0.6522, 0.6509, 0.8661], ["O", 0.8305, 0.2032, 0.7563], ["O", 0.6051, 0.9872, 0.6957], ["O", 0.2432, 0.9353, 0.9109], ["N", 0.2305, 0.4022, 0.8675], ["Al", 0.2043, 0.5222, 0.9418], ["O", 0.5331, 0.6227, 0.9105], ["Al", 0.3121, 0.1048, 0.8976], ["N", 0.0026, 0.003, 0.9567], ["N", 0.4738, 0.7272, 0.872], ["N", 0.6368, 0.844, 0.6553], ["N", 0.4562, 0.8167, 0.7308], ["O", 0.9662, 0.2103, 0.9086], ["O", 0.4916, 0.0156, 0.6468], ["Al", 0.7586, 0.0308, 0.6762], ["Al", 0.3456, 0.0025, 0.7556], ["Al", 0.5248, 0.6612, 0.9463], ["B", 0.8615, 0.6508, 0.9257], ["Al", 0.9435, 0.3235, 0.8205], ["O", 0.0145, 0.712, 0.7992], ["Al", 0.1438, 0.4991, 0.7389], ["N", 0.6769, 0.3309, 0.6543], ["B", 0.1691, 0.304, 0.7297], ["Al", 0.2713, 0.5814, 0.8745], ["N", 0.6986, 0.3378, 0.7565], ["O", 0.5287, 0.3631, 0.7086], ["N", 0.1535, 0.3291, 0.9571], ["O", 0.0918, 0.1903, 0.7518], ["N", 0.9263, 0.8558, 0.8496], ["Al", 0.3402, 0.0086, 0.9472], ["Al", 0.1204, 0.1913, 0.7905], ["Al", 0.8262, 0.4575, 0.7277], ["B", 0.7674, 0.0755, 0.8309], ["N", 0.2192, 0.6258, 0.7741], ["O", 0.1691, 0.8692, 0.7595], ["O", 0.5304, 0.7594, 0.7843], ["O", 0.424, 0.9405, 0.7817], ["O", 0.2909, 0.1347, 0.9625], ["Al", 0.7141, 0.8912, 0.7943], ["Al", 0.1036, 0.235, 0.8837], ["O", 0.0451, 0.5129, 0.6573], ["O", 0.8111, 0.6226, 0.9583], ["B", 0.7658, 0.2966, 0.6696], ["Al", 0.4803, 0.8743, 0.6635], ["Al", 0.784, 0.276, 0.8779], ["O", 0.2033, 0.1761, 0.9077], ["O", 0.6641, 0.0348, 0.8088], ["O", 0.9802, 0.9119, 0.6528], ["N", 0.8168, 0.98, 0.8289], ["Al", 0.1628, 0.1684, 0.9454], ["B", 0.8618, 0.1914, 0.9267], ["O", 0.3322, 0.8331, 0.6889], ["O", 0.6607, 0.3355, 0.9596], ["O", 0.2627, 0.2809, 0.7108], ["N", 0.0897, 0.7548, 0.8598], ["B", 0.4273, 0.785, 0.8507], ["O", 0.7882, 0.5909, 0.7271], ["B", 0.5009, 0.2627, 0.8624], ["Al", 0.7668, 0.7019, 0.8347], ["Al", 0.1103, 0.9033, 0.7949], ["O", 0.0455, 0.0127, 0.795], ["B", 0.6949, 0.6331, 0.7264], ["O", 0.3394, 0.7026, 0.649], ["O", 0.2221, 0.623, 0.7089], ["Al", 0.6946, 0.3965, 0.801], ["O", 0.7386, 0.1831, 0.9138], ["B", 0.5576, 0.6749, 0.8828], ["O", 0.1259, 0.7967, 0.652], ["B", 0.0185, 0.821, 0.858], ["N", 0.4748, 0.0614, 0.7272], ["O", 0.6575, 0.8115, 0.9607], ["O", 0.5548, 0.4349, 0.7945], ["N", 0.8767, 0.2076, 0.9581], ["N", 0.9825, 0.6404, 0.9192], ["Al", 0.9229, 0.1452, 0.734], ["O", 0.4595, 0.1622, 0.9208], ["O", 0.0427, 0.4631, 0.9624], ["O", 0.5197, 0.5039, 0.9611], ["N", 0.1399, 0.3174, 0.6544], ["O", 0.7083, 0.7206, 0.8018], ["Al", 0.2176, 0.538, 0.81], ["O", 0.4227, 0.5223, 0.6872], ["Al", 0.0133, 0.3365, 0.6762], ["O", 0.28, 0.2496, 0.8125], ["O", 0.4913, 0.3825, 0.8569], ["O", 0.8809, 0.7956, 0.9205], ["Al", 0.6516, 0.4794, 0.9458], ["O", 0.3605, 0.6362, 0.9595], ["Al", 0.1883, 0.677, 0.669], ["O", 0.9245, 0.4376, 0.8876], ["Al", 0.5385, 0.5915, 0.7871], ["O", 0.4529, 0.9269, 0.8469], ["Al", 0.8939, 0.885, 0.6944], ["O", 0.274, 0.4374, 0.7453], ["O", 0.3794, 0.2713, 0.6539], ["Al", 0.9743, 0.6094, 0.8326], ["N", 0.0563, 0.3318, 0.7166], ["O", 0.2606, 0.9602, 0.8167], ["Al", 0.6103, 0.1852, 0.9379], ["Al", 0.5069, 0.0365, 0.8136], ["O", 0.3866, 0.1799, 0.7618], ["O", 0.5115, 0.0434, 0.9613], ["Al", 0.3398, 0.3902, 0.839], ["O", 0.7593, 0.9305, 0.7568], ["N", 0.8888, 0.0404, 0.7009], ["Al", 0.2841, 0.3381, 0.6741], ["N", 0.7105, 0.741, 0.7049], ["N", 0.2304, 0.8305, 0.9613], ["B", 0.0177, 0.3225, 0.9594], ["B", 0.3381, 0.7525, 0.7109], ["Al", 0.6232, 0.7927, 0.7367], ["O", 0.5453, 0.2148, 0.8131], ["B", 0.9344, 0.8963, 0.9388], ["Al", 0.5886, 0.6689, 0.6732], ["N", 0.29, 0.6886, 0.839], ["O", 0.386, 0.1373, 0.8635], ["B", 0.7837, 0.2816, 0.7677], ["N", 0.5702, 0.5983, 0.7452], ["Al", 0.4219, 0.4537, 0.7232], ["Al", 0.3954, 0.7755, 0.7703], ["O", 0.0885, 0.3263, 0.8038], ["O", 0.3801, 0.5217, 0.8118], ["Al", 0.1636, 0.7626, 0.9255]]}, "structure_after_r2scan": {"lattice_angstrom": [[9.567, 5.524, 0.0], [-9.567, 5.524, 0.0], [0.0, 0.0, 45.828]], "sites_fractional": [["Ga", 0.0049, 0.5035, 0.615], ["Ga", 0.1657, 0.8358, 0.6105], ["Ga", 0.9979, 0.9969, 0.6138], ["Ga", 0.1596, 0.3327, 0.6145], ["Ga", 0.3351, 0.6703, 0.6097], ["Ga", 0.3381, 0.1822, 0.6143], ["Ga", 0.5103, 0.5068, 0.6119], ["Ga", 0.6614, 0.8421, 0.6142], ["Ga", 0.4983, 0.0079, 0.6086], ["Ga", 0.6668, 0.3306, 0.6133], ["Ga", 0.8315, 0.669, 0.6058], ["Ga", 0.8316, 0.1784, 0.6159], ["N", 0.1651, 0.6688, 0.5979], ["N", 0.3263, 0.0085, 0.5983], ["N", 0.1645, 0.1657, 0.5998], ["N", 0.3369, 0.5005, 0.5996], ["N", 0.499, 0.8377, 0.5962], ["N", 0.5054, 0.3394, 0.5978], ["N", 0.6694, 0.6785, 0.5975], ["N", 0.835, 0.0079, 0.6014], ["N", 0.6699, 0.1712, 0.5967], ["N", 0.8369, 0.5033, 0.5996], ["N", 0.9995, 0.8347, 0.5967], ["N", 0.9977, 0.3384, 0.5985], ["Ga", 0.1657, 0.666, 0.5555], ["Ga", 0.3323, 0.002, 0.5557], ["Ga", 0.1668, 0.1664, 0.5568], ["Ga", 0.3334, 0.4991, 0.5564], ["Ga", 0.5005, 0.8339, 0.5548], ["Ga", 0.5007, 0.3334, 0.5557], ["Ga", 0.6655, 0.6686, 0.5549], ["Ga", 0.8336, 0.002, 0.5574], ["Ga", 0.6685, 0.1677, 0.5553], ["Ga", 0.8343, 0.4984, 0.5559], ["Ga", 0.0012, 0.8351, 0.5545], ["Ga", 0.9992, 0.3335, 0.5565], ["N", 0.0, 0.5, 0.5416], ["N", 0.1667, 0.8333, 0.5416], ["N", 0.0, 0.0, 0.5416], ["N", 0.1667, 0.3333, 0.5416], ["N", 0.3333, 0.6667, 0.5416], ["N", 0.3333, 0.1667, 0.5416], ["N", 0.5, 0.5, 0.5416], ["N", 0.6667, 0.8333, 0.5416], ["N", 0.5, 0.0, 0.5416], ["N", 0.6667, 0.3333, 0.5416], ["N", 0.8333, 0.6667, 0.5416], ["N", 0.8333, 0.1667, 0.5416], ["Ga", 0.0, 0.5, 0.4989], ["Ga", 0.1667, 0.8333, 0.4989], ["Ga", 0.0, 0.0, 0.4989], ["Ga", 0.1667, 0.3333, 0.4989], ["Ga", 0.3333, 0.6667, 0.4989], ["Ga", 0.3333, 0.1667, 0.4989], ["Ga", 0.5, 0.5, 0.4989], ["Ga", 0.6667, 0.8333, 0.4989], ["Ga", 0.5, 0.0, 0.4989], ["Ga", 0.6667, 0.3333, 0.4989], ["Ga", 0.8333, 0.6667, 0.4989], ["Ga", 0.8333, 0.1667, 0.4989], ["N", 0.1667, 0.6667, 0.4849], ["N", 0.3333, 1.0, 0.4849], ["N", 0.1667, 0.1667, 0.4849], ["N", 0.3333, 0.5, 0.4849], ["N", 0.5, 0.8333, 0.4849], ["N", 0.5, 0.3333, 0.4849], ["N", 0.6667, 0.6667, 0.4849], ["N", 0.8333, 1.0, 0.4849], ["N", 0.6667, 0.1667, 0.4849], ["N", 0.8333, 0.5, 0.4849], ["N", 0.0, 0.8333, 0.4849], ["N", 1.0, 0.3333, 0.4849], ["Ga", 0.1667, 0.6667, 0.4422], ["Ga", 0.3333, 1.0, 0.4422], ["Ga", 0.1667, 0.1667, 0.4422], ["Ga", 0.3333, 0.5, 0.4422], ["Ga", 0.5, 0.8333, 0.4422], ["Ga", 0.5, 0.3333, 0.4422], ["Ga", 0.6667, 0.6667, 0.4422], ["Ga", 0.8333, 1.0, 0.4422], ["Ga", 0.6667, 0.1667, 0.4422], ["Ga", 0.8333, 0.5, 0.4422], ["Ga", 0.0, 0.8333, 0.4422], ["Ga", 1.0, 0.3333, 0.4422], ["N", 0.0, 0.5, 0.4283], ["N", 0.1667, 0.8333, 0.4283], ["N", 0.0, 0.0, 0.4283], ["N", 0.1667, 0.3333, 0.4283], ["N", 0.3333, 0.6667, 0.4283], ["N", 0.3333, 0.1667, 0.4283], ["N", 0.5, 0.5, 0.4283], ["N", 0.6667, 0.8333, 0.4283], ["N", 0.5, 0.0, 0.4283], ["N", 0.6667, 0.3333, 0.4283], ["N", 0.8333, 0.6667, 0.4283], ["N", 0.8333, 0.1667, 0.4283], ["Ga", 0.0, 0.5, 0.3855], ["Ga", 0.1667, 0.8333, 0.3855], ["Ga", 0.0, 0.0, 0.3855], ["Ga", 0.1667, 0.3333, 0.3855], ["Ga", 0.3333, 0.6667, 0.3855], ["Ga", 0.3333, 0.1667, 0.3855], ["Ga", 0.5, 0.5, 0.3855], ["Ga", 0.6667, 0.8333, 0.3855], ["Ga", 0.5, 0.0, 0.3855], ["Ga", 0.6667, 0.3333, 0.3855], ["Ga", 0.8333, 0.6667, 0.3855], ["Ga", 0.8333, 0.1667, 0.3855], ["N", 0.1667, 0.6667, 0.3716], ["N", 0.3333, 1.0, 0.3716], ["N", 0.1667, 0.1667, 0.3716], ["N", 0.3333, 0.5, 0.3716], ["N", 0.5, 0.8333, 0.3716], ["N", 0.5, 0.3333, 0.3716], ["N", 0.6667, 0.6667, 0.3716], ["N", 0.8333, 1.0, 0.3716], ["N", 0.6667, 0.1667, 0.3716], ["N", 0.8333, 0.5, 0.3716], ["N", 0.0, 0.8333, 0.3716], ["N", 1.0, 0.3333, 0.3716], ["H", 0.3333, 1.0, 0.3493], ["H", 0.1667, 0.1667, 0.3493], ["H", 0.3333, 0.5, 0.3493], ["H", 0.5, 0.8333, 0.3493], ["H", 0.6667, 0.6667, 0.3493], ["H", 0.6667, 0.1667, 0.3493], ["H", 0.8333, 0.5, 0.3493], ["H", 0.0, 0.8333, 0.3493], ["H", 1.0, 0.3333, 0.3493], ["Ga", 0.0015, 0.494, 0.0021], ["Ga", 0.1697, 0.8258, 0.9981], ["Ga", 0.9947, 0.9928, 0.9985], ["Ga", 0.1692, 0.3325, 0.001], ["Ga", 0.334, 0.6666, 0.9995], ["Ga", 0.3264, 0.1593, 0.002], ["Ga", 0.5004, 0.4964, 0.0019], ["Ga", 0.6655, 0.8289, 0.9992], ["Ga", 0.4972, 0.9972, 0.0005], ["Ga", 0.6652, 0.3269, 0.0008], ["Ga", 0.8332, 0.6616, 0.9986], ["Ga", 0.8305, 0.161, 0.9987], ["N", 0.1663, 0.6588, 0.0147], ["N", 0.332, 0.9969, 0.0151], ["N", 0.1604, 0.162, 0.0142], ["N", 0.3346, 0.4985, 0.0143], ["N", 0.4987, 0.8315, 0.0135], ["N", 0.4977, 0.3275, 0.014], ["N", 0.669, 0.6629, 0.0143], ["N", 0.8307, 0.9959, 0.0132], ["N", 0.6672, 0.1631, 0.0139], ["N", 0.8334, 0.4952, 0.0132], ["N", 0.9998, 0.8279, 0.0123], ["N", 0.9982, 0.3258, 0.0151], ["Ga", 0.1672, 0.6664, 0.0568], ["Ga", 0.3331, 0.9992, 0.0569], ["Ga", 0.1651, 0.1659, 0.0568], ["Ga", 0.3332, 0.5001, 0.0569], ["Ga", 0.4998, 0.8332, 0.0563], ["Ga", 0.4996, 0.3324, 0.0569], ["Ga", 0.6679, 0.6671, 0.0566], ["Ga", 0.8332, 0.9998, 0.056], ["Ga", 0.6672, 0.166, 0.0566], ["Ga", 0.8336, 0.5001, 0.0565], ["Ga", 0.0003, 0.8326, 0.0556], ["Ga", 0.9995, 0.3318, 0.057], ["N", 0.0, 0.5, 0.0706], ["N", 0.1667, 0.8333, 0.0706], ["N", 0.0, 0.0, 0.0706], ["N", 0.1667, 0.3333, 0.0706], ["N", 0.3333, 0.6667, 0.0706], ["N", 0.3333, 0.1667, 0.0706], ["N", 0.5, 0.5, 0.0706], ["N", 0.6667, 0.8333, 0.0706], ["N", 0.5, 0.0, 0.0706], ["N", 0.6667, 0.3333, 0.0706], ["N", 0.8333, 0.6667, 0.0706], ["N", 0.8333, 0.1667, 0.0706], ["Ga", 0.0, 0.5, 0.1133], ["Ga", 0.1667, 0.8333, 0.1133], ["Ga", 0.0, 0.0, 0.1133], ["Ga", 0.1667, 0.3333, 0.1133], ["Ga", 0.3333, 0.6667, 0.1133], ["Ga", 0.3333, 0.1667, 0.1133], ["Ga", 0.5, 0.5, 0.1133], ["Ga", 0.6667, 0.8333, 0.1133], ["Ga", 0.5, 0.0, 0.1133], ["Ga", 0.6667, 0.3333, 0.1133], ["Ga", 0.8333, 0.6667, 0.1133], ["Ga", 0.8333, 0.1667, 0.1133], ["N", 0.1667, 0.6667, 0.1273], ["N", 0.3333, 1.0, 0.1273], ["N", 0.1667, 0.1667, 0.1273], ["N", 0.3333, 0.5, 0.1273], ["N", 0.5, 0.8333, 0.1273], ["N", 0.5, 0.3333, 0.1273], ["N", 0.6667, 0.6667, 0.1273], ["N", 0.8333, 1.0, 0.1273], ["N", 0.6667, 0.1667, 0.1273], ["N", 0.8333, 0.5, 0.1273], ["N", 0.0, 0.8333, 0.1273], ["N", 1.0, 0.3333, 0.1273], ["Ga", 0.1667, 0.6667, 0.17], ["Ga", 0.3333, 1.0, 0.17], ["Ga", 0.1667, 0.1667, 0.17], ["Ga", 0.3333, 0.5, 0.17], ["Ga", 0.5, 0.8333, 0.17], ["Ga", 0.5, 0.3333, 0.17], ["Ga", 0.6667, 0.6667, 0.17], ["Ga", 0.8333, 1.0, 0.17], ["Ga", 0.6667, 0.1667, 0.17], ["Ga", 0.8333, 0.5, 0.17], ["Ga", 0.0, 0.8333, 0.17], ["Ga", 1.0, 0.3333, 0.17], ["N", 0.0, 0.5, 0.184], ["N", 0.1667, 0.8333, 0.184], ["N", 0.0, 0.0, 0.184], ["N", 0.1667, 0.3333, 0.184], ["N", 0.3333, 0.6667, 0.184], ["N", 0.3333, 0.1667, 0.184], ["N", 0.5, 0.5, 0.184], ["N", 0.6667, 0.8333, 0.184], ["N", 0.5, 0.0, 0.184], ["N", 0.6667, 0.3333, 0.184], ["N", 0.8333, 0.6667, 0.184], ["N", 0.8333, 0.1667, 0.184], ["Ga", 0.0, 0.5, 0.2267], ["Ga", 0.1667, 0.8333, 0.2267], ["Ga", 0.0, 0.0, 0.2267], ["Ga", 0.1667, 0.3333, 0.2267], ["Ga", 0.3333, 0.6667, 0.2267], ["Ga", 0.3333, 0.1667, 0.2267], ["Ga", 0.5, 0.5, 0.2267], ["Ga", 0.6667, 0.8333, 0.2267], ["Ga", 0.5, 0.0, 0.2267], ["Ga", 0.6667, 0.3333, 0.2267], ["Ga", 0.8333, 0.6667, 0.2267], ["Ga", 0.8333, 0.1667, 0.2267], ["N", 0.1667, 0.6667, 0.2407], ["N", 0.3333, 1.0, 0.2407], ["N", 0.1667, 0.1667, 0.2407], ["N", 0.3333, 0.5, 0.2407], ["N", 0.5, 0.8333, 0.2407], ["N", 0.5, 0.3333, 0.2407], ["N", 0.6667, 0.6667, 0.2407], ["N", 0.8333, 1.0, 0.2407], ["N", 0.6667, 0.1667, 0.2407], ["N", 0.8333, 0.5, 0.2407], ["N", 0.0, 0.8333, 0.2407], ["N", 1.0, 0.3333, 0.2407], ["H", 0.3333, 1.0, 0.2629], ["H", 0.1667, 0.1667, 0.2629], ["H", 0.3333, 0.5, 0.2629], ["H", 0.5, 0.8333, 0.2629], ["H", 0.6667, 0.6667, 0.2629], ["H", 0.6667, 0.1667, 0.2629], ["H", 0.8333, 0.5, 0.2629], ["H", 0.0, 0.8333, 0.2629], ["H", 1.0, 0.3333, 0.2629], ["O", 0.5946, 0.5419, 0.6503], ["Al", 0.0735, 0.675, 0.7665], ["Al", 0.4071, 0.247, 0.796], ["O", 0.0209, 0.0936, 0.8581], ["Al", 0.52, 0.2376, 0.734], ["O", 0.981, 0.5343, 0.7424], ["N", 0.1628, 0.5913, 0.9074], ["O", 0.028, 0.4935, 0.8269], ["O", 0.8086, 0.33, 0.7958], ["O", 0.7179, 0.5321, 0.9103], ["O", 0.0045, 0.8216, 0.6944], ["N", 0.7676, 0.5298, 0.8355], ["N", 0.8072, 0.1939, 0.8471], ["B", 0.5066, 0.9674, 0.7188], ["Al", 0.6624, 0.4878, 0.8709], ["N", 0.8203, 0.209, 0.6582], ["B", 0.9167, 0.9798, 0.8453], ["O", 0.7977, 0.3468, 0.6975], ["Al", 0.546, 0.3725, 0.6692], ["B", 0.0023, 0.5419, 0.9036], ["B", 0.0358, 0.8434, 0.6659], ["O", 0.6229, 0.2998, 0.8737], ["Al", 0.2424, 0.8314, 0.8394], ["O", 0.6363, 0.6422, 0.8657], ["O", 0.8139, 0.1967, 0.7549], ["O", 0.5927, 0.983, 0.6958], ["O", 0.232, 0.9293, 0.9108], ["N", 0.2165, 0.395, 0.8669], ["Al", 0.1989, 0.5192, 0.9409], ["O", 0.515, 0.615, 0.9098], ["Al", 0.3017, 0.0978, 0.8971], ["N", 0.9948, 0.9994, 0.9565], ["N", 0.4607, 0.7216, 0.8708], ["N", 0.6274, 0.8423, 0.6552], ["N", 0.4419, 0.8124, 0.7307], ["O", 0.9576, 0.2033, 0.9088], ["O", 0.4825, 0.0133, 0.6467], ["Al", 0.7485, 0.0286, 0.6766], ["Al", 0.3301, 0.9962, 0.7556], ["Al", 0.5178, 0.6569, 0.9456], ["B", 0.8533, 0.6475, 0.9252], ["Al", 0.9272, 0.3152, 0.8199], ["O", 0.9947, 0.7023, 0.798], ["Al", 0.1295, 0.4949, 0.7383], ["N", 0.6679, 0.3294, 0.6536], ["B", 0.1563, 0.3007, 0.7289], ["Al", 0.2581, 0.5746, 0.8733], ["N", 0.6821, 0.331, 0.7563], ["O", 0.5155, 0.3579, 0.7082], ["N", 0.1478, 0.3253, 0.9568], ["O", 0.0792, 0.1877, 0.7509], ["N", 0.9122, 0.8455, 0.8492], ["Al", 0.3317, 0.0034, 0.9466], ["Al", 0.1037, 0.1829, 0.7897], ["Al", 0.8101, 0.4516, 0.7278], ["B", 0.7535, 0.0658, 0.831], ["N", 0.2035, 0.6193, 0.7733], ["O", 0.1533, 0.8616, 0.7587], ["O", 0.5139, 0.7507, 0.7839], ["O", 0.4084, 0.9344, 0.7819], ["O", 0.2823, 0.1291, 0.9623], ["Al", 0.6992, 0.8821, 0.7944], ["Al", 0.0909, 0.2269, 0.8829], ["O", 0.0372, 0.5099, 0.6565], ["O", 0.8041, 0.6192, 0.9581], ["B", 0.7541, 0.2934, 0.6695], ["Al", 0.4702, 0.8727, 0.664], ["Al", 0.7721, 0.2695, 0.8777], ["O", 0.1933, 0.1691, 0.907], ["O", 0.6527, 0.0274, 0.8083], ["O", 0.9709, 0.9091, 0.6517], ["N", 0.8008, 0.9689, 0.8294], ["Al", 0.1552, 0.1637, 0.9446], ["B", 0.8537, 0.1871, 0.9266], ["O", 0.3202, 0.8312, 0.6887], ["O", 0.6528, 0.3309, 0.9592], ["O", 0.2504, 0.277, 0.7102], ["N", 0.0748, 0.7434, 0.859], ["B", 0.412, 0.777, 0.8494], ["O", 0.7753, 0.5872, 0.7276], ["B", 0.4883, 0.2551, 0.8619], ["Al", 0.7513, 0.6942, 0.8344], ["Al", 0.088, 0.8938, 0.7939], ["O", 0.0235, 0.0035, 0.7932], ["B", 0.6803, 0.6272, 0.7268], ["O", 0.3301, 0.7019, 0.6489], ["O", 0.2078, 0.6208, 0.7085], ["Al", 0.679, 0.3895, 0.8006], ["O", 0.7295, 0.1774, 0.9138], ["B", 0.5412, 0.6674, 0.882], ["O", 0.1144, 0.7927, 0.6515], ["B", 0.0048, 0.8111, 0.8579], ["N", 0.46, 0.0559, 0.727], ["O", 0.6512, 0.8068, 0.9603], ["O", 0.5374, 0.4256, 0.7944], ["N", 0.8716, 0.2077, 0.958], ["N", 0.9732, 0.6365, 0.9188], ["Al", 0.9123, 0.1457, 0.7329], ["O", 0.4493, 0.1554, 0.9205], ["O", 0.04, 0.4617, 0.9625], ["O", 0.5145, 0.5011, 0.9608], ["N", 0.1303, 0.312, 0.6537], ["O", 0.6913, 0.7107, 0.8015], ["Al", 0.2003, 0.5297, 0.8092], ["O", 0.412, 0.5184, 0.6866], ["Al", 0.0048, 0.3332, 0.6754], ["O", 0.2621, 0.2393, 0.8121], ["O", 0.4766, 0.3735, 0.8562], ["O", 0.8702, 0.7919, 0.9203], ["Al", 0.6454, 0.4758, 0.9454], ["O", 0.3542, 0.6321, 0.9592], ["Al", 0.1779, 0.6742, 0.6691], ["O", 0.9124, 0.4305, 0.8876], ["Al", 0.5214, 0.582, 0.787], ["O", 0.4365, 0.9191, 0.8454], ["Al", 0.8796, 0.8793, 0.6959], ["O", 0.2604, 0.4346, 0.7442], ["O", 0.3729, 0.2715, 0.653], ["Al", 0.9577, 0.6012, 0.8315], ["N", 0.0446, 0.3294, 0.7155], ["O", 0.2351, 0.95, 0.8162], ["Al", 0.6012, 0.1803, 0.9374], ["Al", 0.4979, 0.0312, 0.8132], ["O", 0.3706, 0.1735, 0.7613], ["O", 0.5041, 0.0392, 0.961], ["Al", 0.3239, 0.3812, 0.8382], ["O", 0.7433, 0.9205, 0.757], ["N", 0.8795, 0.0375, 0.7006], ["Al", 0.2749, 0.3341, 0.6736], ["N", 0.6963, 0.7357, 0.7053], ["N", 0.2249, 0.8248, 0.9609], ["B", 0.0131, 0.3206, 0.9594], ["B", 0.3241, 0.7502, 0.7109], ["Al", 0.6064, 0.784, 0.7376], ["O", 0.5293, 0.2065, 0.8129], ["B", 0.9248, 0.8926, 0.9386], ["Al", 0.5778, 0.6661, 0.6733], ["N", 0.2749, 0.6808, 0.8377], ["O", 0.3745, 0.1287, 0.8631], ["B", 0.7668, 0.2735, 0.7671], ["N", 0.5544, 0.5908, 0.7451], ["Al", 0.4078, 0.4483, 0.7229], ["Al", 0.3798, 0.7696, 0.7704], ["O", 0.0708, 0.3168, 0.8029], ["O", 0.3615, 0.5115, 0.811], ["Al", 0.1551, 0.7562, 0.925]]}, "definitions": "The barrier for holes is the channel's valence edge less the insulator's, and that for electrons is the insulator's conduction edge less the channel's. By our own rule, the glass's valence edge passes over one filled level for every 20 anions, which in oxides usually puts it 0.2 to 0.7 eV under the highest, and with nitrogen can put it further. Its conduction edge passes over up to as many empty levels that are spread over fewer than ten atoms.", "run_times": ["r²SCAN and HSE06 on the channel's crystal (4 atoms): 11 s on 16 vCPUs (Intel Xeon).", "melt, quench and vibrations of the glass with PET-MAD, 6 runs (129 atoms): 2,514 to 3,375 s each on 4 vCPUs (AMD EPYC).", "r²SCAN relaxation of the glass in the DFT code, 6 runs (129 atoms): 149 to 229 s each on 16 vCPUs (AMD EPYC, Intel Xeon).", "levels of the glass in the DFT code, once with HSE06 and twice with dielectric-dependent PBE0, 6 runs (129 atoms): 177 to 288 s each on 16 vCPUs (AMD EPYC, Intel Xeon).", "melt and quench of the insulator on the channel with PET-MAD, 10 runs (314 atoms): 921 to 5,056 s each on 16 vCPUs (AMD EPYC, Intel Xeon).", "r²SCAN relaxation of the stack in the DFT code, 10 runs (404 atoms): 384 to 1,443 s each on 16 vCPUs (AMD EPYC, Intel Xeon)."]}